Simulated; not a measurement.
{"formula": "K2Ba3Cu2Sb2S10", "space_group": "C2/m", "property": "Seebeck coefficient against doping and temperature", "of": {"carriers": "electrons"}, "method": {"name": "Boltzmann equation at a constant relaxation time, on HSE06's bands with spin–orbit coupling, as our own script fitted them to its levels and r²SCAN's", "program": "The DFT code and BoltzTraP2 26.3.1", "known_error": "In our only tests with gaps over 1 eV in r²SCAN, on three oxides and TiCoSb, whose gaps reach 2.2 eV, it fell short of all 14 measured coefficients, typically by a third."}, "notes": ["BoltzTraP2 interpolated the bands from 186 k-points that symmetry leaves distinct, and misses further points near the edges by about 2 meV.", "Each mass is that of one parabolic band with as many electrons and the same conductivity or Seebeck coefficient.", "The values without an axis are for grains of all orientations side by side. In so low a symmetry the axes are the conductivity's principal ones, which are found anew at each doping and temperature.", "While one sign of carrier conducts, the coefficient depends on how the relaxation time changes with energy, and not on its length. The second set of values has scattering in proportion to the density of states, which in doped crystals missed measurements by more, nearly always falling short, and sometimes had the wrong sign.", "The highest power factor is sought among the dopings of 10¹⁷ to 10²¹ per cm³ that give the coefficient the carriers' own sign, and leave the Fermi level within 0.5 eV of the gap.", "Doping only moves the Fermi level in the static crystal's bands, which is crude at 10²¹ per cm³. Phonon drag and polarons are left out, and whether the crystal can be so doped or so heated isn't calculated.", "The remaining notes are on the crystal's structure and ground state.", "r²SCAN+rVV10 puts Cu's and Ag's filled d levels too high, so such a compound's gap is typically 0.6 to 1.1 eV too narrow, and can close."], "values": {"net_doping_per_cm3": [1e+18, 1e+19, 1e+20, 1e+21], "seebeck_coefficient_microvolt_per_K": {"300 K": [-525, -329, -151, -46], "600 K": [-626, -428, -237, -80], "900 K": [-680, -482, -286, -107]}, "seebeck_coefficient_with_scattering_by_density_of_states_microvolt_per_K": {"300 K": [-462, -268, -96, 5], "600 K": [-554, -356, -165, -16], "900 K": [-610, -412, -218, -50]}, "seebeck_coefficient_by_axis_microvolt_per_K": {"best conducting": {"300 K": [-526, -331, -155, -58], "600 K": [-636, -438, -248, -90], "900 K": [-689, -491, -295, -111]}, "second": {"300 K": [-520, -324, -142, -16], "600 K": [-604, -406, -212, -47], "900 K": [-654, -456, -260, -84]}, "third": {"300 K": [-534, -338, -162, -52], "600 K": [-643, -446, -255, -94], "900 K": [-699, -501, -306, -126]}}, "conductivity_over_relaxation_time_1e18_per_ohm_m_s": {"300 K": [0.039, 0.39, 3.7, 23], "600 K": [0.031, 0.31, 2.9, 20], "900 K": [0.024, 0.23, 2.3, 16]}, "conductivity_over_relaxation_time_by_axis_1e18_per_ohm_m_s": {"best conducting": {"300 K": [0.057, 0.56, 5.3, 40], "600 K": [0.047, 0.47, 4.5, 34], "900 K": [0.038, 0.37, 3.6, 28]}, "second": {"300 K": [0.046, 0.45, 4.2, 18], "600 K": [0.033, 0.32, 3.0, 15], "900 K": [0.022, 0.22, 2.1, 12]}, "third": {"300 K": [0.015, 0.15, 1.5, 12], "600 K": [0.013, 0.13, 1.3, 10], "900 K": [0.011, 0.11, 1.1, 8.8]}}, "fermi_level_above_the_conduction_band_bottom_eV": {"300 K": [-0.09, -0.03, 0.05, 0.2], "600 K": [-0.25, -0.13, 0.0, 0.18], "900 K": [-0.44, -0.26, -0.08, 0.15]}, "conductivity_mass_in_electron_masses": {"300 K": [0.72, 0.73, 0.77, 1.2], "600 K": [0.91, 0.91, 0.96, 1.4], "900 K": [1.2, 1.2, 1.2, 1.7]}, "seebeck_mass_in_electron_masses": {"300 K": [1.3, 1.3, 1.3, 1.5], "600 K": [1.4, 1.4, 1.4, 1.4], "900 K": [1.4, 1.4, 1.4, 1.3]}, "highest_power_factor_over_relaxation_time_1e10_W_per_m_K2_s": {"300 K": 8.4, "600 K": 19, "900 K": 25}, "doping_at_that_power_factor_per_cm3": {"300 K": 1e+20, "600 K": 3e+20, "900 K": 4e+20}, "seebeck_coefficient_at_that_power_factor_microvolt_per_K": {"300 K": -132, "600 K": -160, "900 K": -178}, "gap_of_these_bands_eV": 2.23}, "structure": {"cell": {"a": 15.725, "b": 7.275, "c": 9.195, "beta": 115.26}, "sites": [["K", "4i", 0.2901, 0, 0.0646], ["Ba", "2a", 0, 0, 0], ["Ba", "4i", 0.1668, 0, 0.5083], ["Cu", "4h", 0, 0.2943, 0.5], ["Sb", "4i", 0.4319, 0, 0.7851], ["S", "4i", 0.381, 0, 0.4943], ["S", "8j", 0.066, 0.148, 0.7383], ["S", "8j", 0.172, 0.2542, 0.214]], "relaxed_in": "r²SCAN+rVV10", "starting_structure": "a calculated one from the Open Quantum Materials Database"}, "ground_state": {"method": "r²SCAN+rVV10", "program": "dft", "energy_above_hull_meV_per_atom": 4, "magnetic_order": "none"}, "notes_on_the_results": {"notes": ["The bands are r²SCAN's, corrected by a fit to HSE06's own levels at 48 k-points. Near the edges the fit misses a point that is left out of it by about 9 meV, on average.", "The bands have a gap of 2.23 eV, against a gap of 1.46 eV in r²SCAN with spin–orbit coupling.", "Within 0.3 eV of their bottom, the conduction bands have minima at a point near k = (1, 0.37, 0) (2 valleys) and at a point near k = (1.07, 0.27, −0.19) (4 valleys, 0.26 eV higher). Here k is in the reciprocal axes of the conventional cell. Near the valence band's top the fit misses one of HSE06's own levels by 33 meV. Valleys with a barrier of under 15 meV between them count as one."]}, "run_times": {"this_property": ["r²SCAN single point (19 atoms, 30 k-points): 14 s on 4 vCPUs (AMD EPYC).", "r²SCAN single point (19 atoms, 100 k-points): 11 s on 16 vCPUs (AMD EPYC).", "r²SCAN single point with band energies, 3 runs (19 atoms, 30 k-points): from 10 s (bands at 17 k-points) to 16 s (bands at 67 k-points) on 16 vCPUs (AMD EPYC), summing to 40 s.", "r²SCAN+SOC single point with band energies, 8 runs (19 atoms, 30 k-points): from 18 s (bands at 4 k-points) to 62 s (bands at 63 k-points) on 16 vCPUs, summing to 5.2 min.", "Gaussian-process model of a hybrid's correction to the bands, 4 runs: 1 to 2 s each on 4 vCPUs (Intel Xeon), summing to 7 s.", "HSE06+SOC single point with band energies, 6 runs (19 atoms, 12 k-points, light settings): from 91 s to 2.3 min (both of those: bands at 9 k-points) on 32 vCPUs, summing to 11 min.", "BoltzTraP2, band interpolation and Boltzmann transport (19 atoms, 13 bands, 186 irreducible k-points): 4 s on 4 vCPUs (Intel Xeon).", "BoltzTraP2, band interpolation and search for valleys (19 atoms, 13 bands, 186 irreducible k-points): 2 s on 4 vCPUs (Intel Xeon).", "Together these used 7.5 vCPU-hours."]}}